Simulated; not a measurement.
{"material": "CoSi on Cd₂SeTe(110)", "family": "semiconductors under one contact", "design": {"semiconductor": "Cd2SeTe", "face": "(110)", "contact": "CoSi"}, "name": "CoSi on Cd₂SeTe(110)", "semiconductor": "Cd2SeTe", "semiconductor_face": "(110)", "contact": "CoSi", "contact_structure": "FeSi type", "contact_space_group": "P2_13", "spin": "none, so any magnetic order is left out", "terminating_element": null, "segregated_element": null, "method": "Periodic cells of alternating semiconductor and contact, each with two interfaces and its own orientation of the contact, which takes the strain. The learned potential PET-MAD chose each cell's endings and arrangement. Our DFT code then relaxed all but the semiconductor's middle in r²SCAN (PAW, 480 eV). A barrier joins r²SCAN's Fermi level to the bulk's HSE06 band edges through the electrostatic potential in that middle, with spin–orbit coupling in the valence edge. It and the interface energy are means of the cell's two interfaces. The interface energy is against the bulk semiconductor and the strained contact, whose strain energy is the learned potential's, at the chemical potentials given, which are in the middle of any range that is left free, and against the pure element for any added atoms. That with no reservoir has each cell at the potentials that favour it least, of those that the two crystals allow with the difference between the two mixed elements held as given. A relaxation has settled once its forces are under 0.12 eV/Å and the next step promises under 0.03 eV, or once they are under 0.35 eV/Å and two steps have gained under 0.03 eV.", "check_against_measurements": {"summary": "The calculated electron barriers were compared with 84 published values, for cleanly laid metals and a few silicides on 16 semiconductors, and their difference between two semiconductors under one contact was 0.42 eV off (root mean square), or 0.38 eV without two partly finished cases. Diamond, SiC, GaN and ZnO were then set aside, as their barriers had been 0.6 to 1.2 eV off in separate checks of changing the contact, and on the other eleven it was 0.30 eV off, against 0.58 eV for predicting none, with barriers that were 0.16 eV too low on average, and nearly 0.4 eV on ZnS, ZnTe and CdTe. The difference between two contacts on one III–V crystal was worse than predicting none, and so was that between two nitrides or other such compounds on Si or Ge. On Ge, counting a later comparison, six of the seven contacts that were calculated under 0.35 eV measure 0.49 to 0.60. The ordered alloys, InAs, GaSb, AlSb, AlP, BP, BAs, BeTe, CdSe, the polar faces of CdS, compound contacts on any of these but Si and Ge, hole barriers, interface energies and the effect of changing the face are unchecked.", "properties": {"electron barrier": {"bar": "missed, with an error in a change of 0.42 eV, against a bar of 0.40 and 1.50 for predicting no change, once two partly finished cases are counted", "least_change_taken_as_resolved": "0.45 eV"}}, "failed": {"a barrier's change between two contacts on one III–V crystal": "an error in a change of 0.22 eV, against a bar of 0.40 and 0.17 for predicting no change", "a barrier's change between two nitrides or other such compounds on Si or Ge": "an error in a change of 0.36 eV, against a bar of 0.40 and 0.26 for predicting no change"}}, "notes": ["every interface is clean and at 0 K; the search lets the outer 3 to 4 Å of each crystal mix, which for a reactive metal can take up most or all of the contact, as that may be only 11 Å thick", "the search is short and can miss the lowest arrangement, and the barriers have no image lowering or band bending", "the k-mesh is shifted to leave out the zone's centre, so states at a band's very edge aren't sampled; a negative barrier means that the Fermi level lies in the band, and its size is rough", "VASP supplied the band edges' small steps from the k-mesh to the true extrema, and the spin–orbit shift", "the two mixed elements' chemical potentials differ as the energies of formation of CdSe and CdTe do, or as nearly as the contact allows", "Cd₂SeTe is an ordered crystal, which stands for the alloy with equal parts", "a parent compound's calculated gap is 0.2 to 0.4 eV too narrow, so this crystal's is probably narrower than the real alloy's"], "caution": "Some of these results are doubtful; see the notes after them.", "electron_barrier_eV": -0.3, "hole_barrier_eV": 1.39, "hse06_band_gap_eV": 1.1, "interface_energy_J_per_m2": 1.84, "interface_energy_with_no_reservoir_J_per_m2": 1.97, "values_are": "means over the cells", "cells_without_a_result": 0, "barrier_standard_error_eV": 0.08, "barrier_standard_error_is": "from the 0.14 eV by which such a contact's cells usually scatter", "chemical_potentials_against_the_elements_eV": {"Cd": -0.55, "Se": -0.95, "Te": -0.55, "Co": -0.49, "Si": -0.49}, "cells": [{"contact_face": "(110)", "contact_strains_percent": [2.7, 2.0], "area_angstrom2": 56.9, "formula": "Cd24Co30Se12Si30Te12", "electron_barrier_eV": -0.27, "hole_barrier_eV": 1.37, "interface_energy_J_per_m2": 1.67, "rough_electron_barriers_at_the_semiconductors_upper_and_lower_faces_from_the_field_in_its_middle_eV": [-0.45, -0.1], "k_mesh": [4, 4, 1], "largest_force_eV_per_angstrom": 0.106, "relaxation_settled": true, "thickest_mixed_layer_angstrom": 0.0, "contact_atoms": 60, "contact_atoms_over_3.6_angstrom_from_the_semiconductors": 38, "structure_from_the_learned_potential": {"lattice_angstrom": [[4.501, 6.324, 0.0], [-4.501, 6.324, 0.0], [-1.551, 3.301, 38.687]], "species": ["Co", "Co", "Si", "Si", "Si", "Si", "Si", "Si", "Co", "Co", "Si", "Si", "Co", "Co", "Co", "Co", "Si", "Si", "Cd", "Cd", "Te", "Te", "Se", "Se", "Cd", "Cd", "Te", "Te", "Cd", "Cd", "Se", "Cd", "Se", "Cd", "Cd", "Te", "Cd", "Te", "Se", "Cd", "Se", "Cd", "Cd", "Te", "Cd", "Te", "Se", "Cd", "Se", "Cd", "Cd", "Te", "Cd", "Te", "Se", "Cd", "Se", "Cd", "Cd", "Cd", "Te", "Te", "Se", "Se", "Cd", "Cd", "Si", "Si", "Co", "Co", "Si", "Si", "Co", "Co", "Co", "Co", "Si", "Si", "Co", "Co", "Si", "Si", "Si", "Si", "Co", "Co", "Si", "Si", "Co", "Co", "Co", "Co", "Si", "Si", "Co", "Co", "Si", "Si", "Si", "Si", "Co", "Co", "Si", "Si", "Co", "Co", "Co", "Co"], "cartesian_positions_angstrom": [[2.317, 8.48, -17.845], [-2.184, 8.48, -17.845], [-3.533, 6.586, -17.765], [0.968, 6.586, -17.765], [0.1, 2.808, -17.24], [0.1, 9.132, -17.24], [2.346, 4.474, -16.762], [-2.155, 4.474, -16.762], [0.023, 5.071, -16.308], [0.023, 11.396, -16.308], [-1.224, 7.011, -16.256], [3.277, 7.011, -16.256], [1.062, 7.631, -15.703], [-3.439, 7.63, -15.703], [-1.279, 9.162, -15.421], [-1.279, 2.838, -15.421], [0.966, 3.479, -14.966], [0.966, 9.803, -14.966], [0.089, 5.809, -13.738], [0.089, 12.134, -13.738], [2.419, 7.777, -13.357], [-2.082, 7.777, -13.357], [-0.035, 4.768, -11.272], [-0.035, 11.094, -11.273], [2.186, 3.328, -11.188], [-2.316, 3.328, -11.188], [2.249, 7.912, -8.992], [-2.254, 7.912, -8.992], [-0.001, 6.229, -8.993], [-0.001, 12.552, -8.993], [-0.007, 11.071, -6.758], [2.243, 3.276, -6.732], [-0.007, 4.747, -6.758], [-2.258, 3.276, -6.732], [0.0, 12.537, -4.5], [-2.25, 7.905, -4.5], [0.0, 6.213, -4.5], [2.25, 7.905, -4.5], [0.0, 11.068, -2.25], [2.25, 3.273, -2.25], [0.0, 4.744, -2.25], [-2.25, 3.273, -2.25], [0.0, 12.537, 0.0], [-2.25, 7.905, 0.0], [0.0, 6.213, 0.0], [2.25, 7.905, 0.0], [0.0, 11.068, 2.25], [2.25, 3.273, 2.25], [0.0, 4.744, 2.25], [-2.25, 3.273, 2.25], [0.0, 12.537, 4.5], [-2.25, 7.905, 4.5], [0.0, 6.213, 4.5], [2.25, 7.905, 4.5], [0.016, 11.027, 6.721], [2.275, 3.241, 6.766], [0.016, 4.702, 6.72], [-2.226, 3.241, 6.766], [-0.033, 6.321, 8.783], [4.468, 6.32, 8.786], [-2.295, 7.948, 9.099], [2.206, 7.949, 9.1], [-0.502, 4.783, 11.041], [-0.505, 11.106, 11.043], [-1.459, 8.684, 11.692], [-1.468, 2.367, 11.693], [0.94, 10.914, 12.772], [0.941, 4.588, 12.772], [-1.522, 5.279, 13.262], [2.979, 5.28, 13.262], [-2.872, 7.1, 13.334], [1.629, 7.1, 13.334], [-0.5, 1.35, 13.967], [-0.5, 7.674, 13.967], [1.73, 9.29, 14.097], [1.73, 2.965, 14.097], [-0.583, 3.528, 14.653], [-0.583, 9.852, 14.653], [0.749, 5.44, 14.825], [-3.751, 5.44, 14.825], [-1.413, 6.131, 15.362], [3.088, 6.132, 15.362], [0.838, 1.411, 15.741], [0.838, 7.735, 15.741], [-1.504, 8.412, 16.311], [-1.504, 2.088, 16.311], [1.659, 3.951, 16.312], [1.659, 10.275, 16.312], [-0.523, 10.879, 16.954], [-0.523, 4.555, 16.954], [-2.778, 6.125, 17.182], [1.723, 6.125, 17.182], [3.904, 6.725, 17.827], [-0.596, 6.725, 17.827], [0.75, 2.283, 17.846], [0.75, 8.608, 17.846], [-1.413, 2.98, 18.411], [-1.413, 9.305, 18.411], [0.829, 10.863, 18.778], [0.829, 4.539, 18.778], [-1.498, 5.234, 19.339], [3.003, 5.234, 19.339], [-2.848, 7.123, 19.387], [1.653, 7.123, 19.387], [-0.529, 7.722, 20.016], [-0.529, 1.398, 20.016], [1.73, 9.289, 20.219], [1.73, 2.965, 20.219]]}, "structure_relaxed_in_r2scan": {"lattice_angstrom": [[4.501, 6.324, 0.0], [-4.501, 6.324, 0.0], [-1.558, 3.315, 38.672]], "species": ["Co", "Co", "Si", "Si", "Si", "Si", "Si", "Si", "Co", "Co", "Si", "Si", "Co", "Co", "Co", "Co", "Si", "Si", "Cd", "Cd", "Te", "Te", "Se", "Se", "Cd", "Cd", "Te", "Te", "Cd", "Cd", "Se", "Cd", "Se", "Cd", "Cd", "Te", "Cd", "Te", "Se", "Cd", "Se", "Cd", "Cd", "Te", "Cd", "Te", "Se", "Cd", "Se", "Cd", "Cd", "Te", "Cd", "Te", "Se", "Cd", "Se", "Cd", "Cd", "Cd", "Te", "Te", "Se", "Se", "Cd", "Cd", "Si", "Si", "Co", "Co", "Si", "Si", "Co", "Co", "Co", "Co", "Si", "Si", "Co", "Co", "Si", "Si", "Si", "Si", "Co", "Co", "Si", "Si", "Co", "Co", "Co", "Co", "Si", "Si", "Co", "Co", "Si", "Si", "Si", "Si", "Co", "Co", "Si", "Si", "Co", "Co", "Co", "Co"], "cartesian_positions_angstrom": [[2.313, 8.488, -17.831], [-2.188, 8.488, -17.831], [-3.523, 6.565, -17.773], [0.978, 6.565, -17.773], [0.08, 2.789, -17.26], [0.08, 9.114, -17.26], [2.354, 4.464, -16.782], [-2.147, 4.464, -16.782], [0.028, 5.057, -16.279], [0.028, 11.381, -16.279], [-1.238, 7.015, -16.28], [3.262, 7.015, -16.28], [1.045, 7.602, -15.704], [-3.456, 7.602, -15.704], [-1.278, 9.158, -15.395], [-1.278, 2.834, -15.395], [0.975, 3.429, -15.033], [0.975, 9.753, -15.033], [0.066, 5.843, -13.766], [0.066, 12.168, -13.766], [2.377, 7.803, -13.328], [-2.124, 7.803, -13.328], [-0.017, 4.786, -11.248], [-0.017, 11.11, -11.248], [2.209, 3.346, -11.195], [-2.292, 3.346, -11.195], [2.258, 7.924, -8.979], [-2.243, 7.924, -8.979], [0.009, 6.235, -9.001], [0.009, 12.559, -9.001], [-0.001, 11.081, -6.746], [2.248, 3.289, -6.744], [-0.001, 4.757, -6.746], [-2.252, 3.289, -6.744], [0.0, 12.537, -4.5], [-2.25, 7.905, -4.5], [0.0, 6.213, -4.5], [2.25, 7.905, -4.5], [0.0, 11.068, -2.25], [2.25, 3.273, -2.25], [0.0, 4.744, -2.25], [-2.25, 3.273, -2.25], [0.0, 12.537, 0.0], [-2.25, 7.905, 0.0], [0.0, 6.213, 0.0], [2.25, 7.905, 0.0], [0.0, 11.068, 2.25], [2.25, 3.273, 2.25], [0.0, 4.744, 2.25], [-2.25, 3.273, 2.25], [0.0, 12.537, 4.5], [-2.25, 7.905, 4.5], [0.0, 6.213, 4.5], [2.25, 7.905, 4.5], [0.01, 11.026, 6.696], [2.269, 3.239, 6.791], [0.01, 4.701, 6.696], [-2.232, 3.239, 6.791], [-0.05, 6.313, 8.791], [4.45, 6.312, 8.792], [-2.311, 7.948, 9.096], [2.19, 7.948, 9.096], [-0.475, 4.762, 11.026], [-0.476, 11.086, 11.026], [-1.356, 8.646, 11.726], [-1.36, 2.326, 11.727], [0.971, 10.932, 12.775], [0.972, 4.608, 12.775], [-1.502, 5.31, 13.236], [2.999, 5.309, 13.236], [-2.85, 7.114, 13.374], [1.651, 7.114, 13.374], [-0.477, 1.345, 13.95], [-0.476, 7.669, 13.951], [1.707, 9.284, 14.081], [1.708, 2.959, 14.081], [-0.598, 3.532, 14.66], [-0.598, 9.856, 14.66], [0.73, 5.465, 14.818], [-3.771, 5.465, 14.818], [-1.417, 6.136, 15.37], [3.084, 6.136, 15.37], [0.817, 1.418, 15.758], [0.817, 7.742, 15.758], [-1.509, 8.399, 16.287], [-1.509, 2.074, 16.287], [1.649, 3.949, 16.301], [1.649, 10.274, 16.301], [-0.545, 10.873, 16.932], [-0.545, 4.549, 16.932], [-2.802, 6.117, 17.184], [1.699, 6.117, 17.184], [3.896, 6.721, 17.823], [-0.605, 6.721, 17.823], [0.743, 2.306, 17.836], [0.743, 8.63, 17.836], [-1.429, 2.974, 18.395], [-1.429, 9.299, 18.395], [0.812, 10.864, 18.774], [0.812, 4.54, 18.774], [-1.503, 5.209, 19.327], [2.998, 5.209, 19.327], [-2.865, 7.122, 19.363], [1.636, 7.122, 19.363], [-0.562, 7.719, 20.007], [-0.562, 1.395, 20.007], [1.718, 9.286, 20.226], [1.718, 2.962, 20.226]]}}, {"contact_face": "(110)", "contact_strains_percent": [2.7, 2.0], "area_angstrom2": 85.4, "formula": "Cd39Co57Se20Si54Te21", "electron_barrier_eV": -0.37, "hole_barrier_eV": 1.47, "interface_energy_J_per_m2": 1.91, "rough_electron_barriers_at_the_semiconductors_upper_and_lower_faces_from_the_field_in_its_middle_eV": [-0.24, -0.51], "k_mesh": [4, 2, 1], "largest_force_eV_per_angstrom": 0.1, "relaxation_settled": true, "thickest_mixed_layer_angstrom": 0.0, "contact_atoms": 111, "contact_atoms_over_3.6_angstrom_from_the_semiconductors": 79, "structure_from_the_learned_potential": {"lattice_angstrom": [[4.501, 6.324, 0.0], [-9.002, 6.324, 0.0], [2.581, -1.309, 44.098]], "species": ["Si", "Co", "Co", "Si", "Si", "Co", "Si", "Si", "Si", "Si", "Si", "Si", "Co", "Co", "Co", "Si", "Si", "Si", "Co", "Co", "Co", "Co", "Co", "Co", "Si", "Si", "Co", "Co", "Si", "Co", "Se", "Te", "Te", "Cd", "Te", "Cd", "Cd", "Se", "Se", "Cd", "Cd", "Se", "Cd", "Te", "Te", "Te", "Cd", "Cd", "Cd", "Se", "Cd", "Se", "Cd", "Se", "Cd", "Cd", "Te", "Cd", "Te", "Cd", "Te", "Se", "Cd", "Se", "Cd", "Se", "Cd", "Cd", "Te", "Cd", "Te", "Cd", "Te", "Se", "Cd", "Se", "Cd", "Se", "Cd", "Cd", "Te", "Cd", "Te", "Cd", "Te", "Se", "Cd", "Se", "Cd", "Se", "Cd", "Cd", "Cd", "Te", "Cd", "Te", "Te", "Cd", "Se", "Se", "Cd", "Cd", "Se", "Cd", "Te", "Se", "Cd", "Te", "Cd", "Te", "Si", "Si", "Si", "Co", "Co", "Co", "Co", "Co", "Co", "Si", "Si", "Co", "Si", "Co", "Co", "Si", "Si", "Si", "Si", "Si", "Si", "Si", "Si", "Co", "Co", "Si", "Co", "Co", "Co", "Co", "Co", "Co", "Co", "Si", "Si", "Si", "Co", "Co", "Co", "Si", "Si", "Si", "Si", "Si", "Si", "Co", "Co", "Co", "Si", "Si", "Si", "Co", "Co", "Co", "Co", "Co", "Co", "Si", "Si", "Si", "Co", "Co", "Co", "Si", "Si", "Si", "Si", "Si", "Si", "Co", "Co", "Co", "Si", "Si", "Si", "Co", "Co", "Co", "Co", "Co", "Co"], "cartesian_positions_angstrom": [[2.038, 6.629, -18.358], [1.305, 3.034, -18.361], [-0.21, 7.267, -18.354], [-3.987, 4.53, -18.304], [-5.468, 8.728, -18.297], [-6.198, 5.178, -18.268], [-0.121, 5.008, -17.832], [-1.633, 9.242, -17.742], [-7.603, 7.103, -17.738], [-0.902, 2.361, -17.418], [-2.414, 6.579, -17.393], [-3.888, 10.802, -17.361], [-3.748, 8.389, -16.844], [-2.292, 4.149, -16.832], [3.744, 6.298, -16.821], [2.383, 4.394, -16.767], [0.862, 8.581, -16.746], [-5.095, 6.543, -16.6], [1.083, 6.362, -16.253], [-6.482, 8.51, -16.16], [-4.936, 4.247, -16.09], [0.284, 3.75, -16.086], [-1.203, 7.932, -16.007], [-7.211, 5.85, -15.879], [-0.862, 5.602, -15.458], [0.536, 1.425, -15.416], [-1.642, 2.056, -15.34], [-4.747, 10.473, -15.33], [-2.55, 9.751, -15.321], [-3.03, 6.106, -15.287], [-3.165, 3.868, -14.59], [2.608, 6.144, -14.339], [-5.758, 8.842, -13.74], [-5.182, 6.011, -13.728], [-1.972, 7.704, -13.561], [-0.06, 3.497, -13.558], [-3.523, 11.851, -13.41], [-0.042, 4.921, -11.311], [-4.694, 4.822, -11.317], [2.287, 3.548, -11.245], [-2.287, 9.46, -11.213], [-4.343, 11.166, -11.021], [-2.356, 3.699, -10.964], [-6.711, 8.076, -9.08], [-2.274, 1.61, -9.108], [-2.294, 7.805, -8.995], [-4.625, 6.206, -8.987], [0.007, 6.224, -8.846], [-8.909, 6.395, -8.854], [-4.537, 4.731, -6.774], [-2.268, 9.566, -6.753], [-4.481, 11.1, -6.751], [2.291, 3.284, -6.714], [-0.009, 4.682, -6.72], [-2.3, 3.233, -6.757], [-4.501, 6.213, -4.5], [-2.25, 7.905, -4.5], [-4.501, 12.537, -4.5], [-6.751, 7.905, -4.5], [0.0, 6.213, -4.5], [2.25, 7.905, -4.5], [-4.501, 4.744, -2.25], [-2.25, 9.598, -2.25], [-4.501, 11.068, -2.25], [2.25, 3.273, -2.25], [0.0, 4.744, -2.25], [-2.25, 3.273, -2.25], [-4.501, 6.213, 0.0], [-2.25, 7.905, 0.0], [-4.501, 12.537, 0.0], [-6.751, 7.905, 0.0], [0.0, 6.213, 0.0], [2.25, 7.905, 0.0], [-4.501, 4.744, 2.25], [-2.25, 9.598, 2.25], [-4.501, 11.068, 2.25], [2.25, 3.273, 2.25], [0.0, 4.744, 2.25], [-2.25, 3.273, 2.25], [-4.501, 6.213, 4.5], [-2.25, 7.905, 4.5], [-4.501, 12.537, 4.5], [-6.751, 7.905, 4.5], [0.0, 6.213, 4.5], [2.25, 7.905, 4.5], [-4.524, 4.682, 6.693], [-2.281, 9.562, 6.749], [-4.508, 11.071, 6.757], [2.22, 3.301, 6.716], [-0.012, 4.78, 6.804], [-2.232, 3.25, 6.756], [-4.628, 6.226, 8.822], [4.486, 6.306, 8.918], [-2.281, 7.764, 8.951], [0.059, 6.207, 9.095], [-6.782, 7.99, 9.018], [-2.265, 1.65, 9.092], [-2.3, 9.69, 10.888], [-4.613, 4.777, 11.048], [-4.502, 11.096, 11.156], [-2.266, 3.481, 11.25], [2.255, 3.303, 11.3], [0.013, 4.811, 11.44], [-5.218, 6.151, 13.34], [1.872, 8.026, 13.533], [-2.649, 6.71, 13.55], [-4.018, 11.885, 13.629], [-7.107, 8.18, 13.672], [0.103, 5.546, 14.047], [-1.516, 9.801, 14.21], [-2.523, 5.155, 15.26], [-4.032, 9.528, 15.303], [-0.956, 0.96, 15.337], [-3.769, 7.173, 15.771], [-2.331, 2.908, 15.808], [-5.284, 11.379, 15.846], [-6.084, 8.767, 15.969], [-4.59, 4.562, 16.04], [1.456, 6.672, 16.053], [1.624, 4.317, 16.444], [-5.851, 6.452, 16.541], [-0.637, 4.892, 16.576], [0.142, 8.518, 16.599], [-2.116, 9.141, 16.625], [-8.124, 7.0, 16.683], [-1.949, 6.838, 17.074], [-0.466, 2.638, 17.089], [-3.483, 11.086, 17.162], [-4.308, 8.4, 17.574], [-2.809, 4.178, 17.6], [3.185, 6.295, 17.624], [-7.031, 8.371, 18.09], [0.483, 6.245, 18.089], [-4.166, 6.038, 18.147], [-5.68, 10.222, 18.147], [-5.521, 4.157, 18.135], [1.837, 8.144, 18.197], [-0.852, 8.216, 18.79], [0.64, 4.011, 18.769], [-6.851, 6.112, 18.807], [-3.084, 9.786, 19.014], [-1.587, 5.583, 19.0], [-0.098, 1.378, 19.029], [-2.88, 7.426, 19.629], [-1.382, 3.226, 19.64], [-4.384, 11.646, 19.644], [-5.125, 8.058, 19.679], [-3.635, 3.85, 19.699], [2.367, 5.95, 19.697], [-5.057, 5.792, 20.236], [0.932, 7.9, 20.247], [2.431, 3.678, 20.224], [-1.289, 9.49, 20.617], [0.204, 5.278, 20.605], [-7.299, 7.389, 20.611], [-2.669, 11.292, 21.18], [-1.172, 7.08, 21.18], [0.326, 2.875, 21.179], [-4.015, 9.407, 21.191], [-2.512, 5.194, 21.201], [-1.018, 0.982, 21.197], [-2.358, 2.946, 21.853], [-5.357, 11.372, 21.834], [-3.851, 7.152, 21.84], [-4.586, 4.53, 22.073], [1.408, 6.641, 22.071], [-6.088, 8.743, 22.056], [0.109, 8.493, 22.712], [1.608, 4.275, 22.693], [-5.887, 6.378, 22.707], [-2.128, 9.116, 22.717], [-0.629, 4.903, 22.717], [-8.131, 7.007, 22.715], [-2.057, 6.852, 23.289], [-0.562, 2.64, 23.284], [-3.557, 11.063, 23.274], [-2.795, 4.214, 23.695], [3.206, 6.332, 23.659], [-4.281, 8.43, 23.662], [-4.171, 6.015, 24.24], [1.822, 8.141, 24.243], [-5.668, 10.242, 24.195], [-5.514, 4.137, 24.26], [0.474, 6.251, 24.252], [-7.018, 8.35, 24.234], [0.636, 3.985, 24.882], [-6.846, 6.088, 24.885], [-0.857, 8.22, 24.887], [-1.592, 5.59, 25.11], [-0.102, 1.373, 25.102], [-3.086, 9.804, 25.103]]}, "structure_relaxed_in_r2scan": {"lattice_angstrom": [[4.501, 6.324, 0.0], [-9.002, 6.324, 0.0], [2.579, -1.304, 44.09]], "species": ["Si", "Co", "Co", "Si", "Si", "Co", "Si", "Si", "Si", "Si", "Si", "Si", "Co", "Co", "Co", "Si", "Si", "Si", "Co", "Co", "Co", "Co", "Co", "Co", "Si", "Si", "Co", "Co", "Si", "Co", "Se", "Te", "Te", "Cd", "Te", "Cd", "Cd", "Se", "Se", "Cd", "Cd", "Se", "Cd", "Te", "Te", "Te", "Cd", "Cd", "Cd", "Se", "Cd", "Se", "Cd", "Se", "Cd", "Cd", "Te", "Cd", "Te", "Cd", "Te", "Se", "Cd", "Se", "Cd", "Se", "Cd", "Cd", "Te", "Cd", "Te", "Cd", "Te", "Se", "Cd", "Se", "Cd", "Se", "Cd", "Cd", "Te", "Cd", "Te", "Cd", "Te", "Se", "Cd", "Se", "Cd", "Se", "Cd", "Cd", "Cd", "Te", "Cd", "Te", "Te", "Cd", "Se", "Se", "Cd", "Cd", "Se", "Cd", "Te", "Se", "Cd", "Te", "Cd", "Te", "Si", "Si", "Si", "Co", "Co", "Co", "Co", "Co", "Co", "Si", "Si", "Co", "Si", "Co", "Co", "Si", "Si", "Si", "Si", "Si", "Si", "Si", "Si", "Co", "Co", "Si", "Co", "Co", "Co", "Co", "Co", "Co", "Co", "Si", "Si", "Si", "Co", "Co", "Co", "Si", "Si", "Si", "Si", "Si", "Si", "Co", "Co", "Co", "Si", "Si", "Si", "Co", "Co", "Co", "Co", "Co", "Co", "Si", "Si", "Si", "Co", "Co", "Co", "Si", "Si", "Si", "Si", "Si", "Si", "Co", "Co", "Co", "Si", "Si", "Si", "Co", "Co", "Co", "Co", "Co", "Co"], "cartesian_positions_angstrom": [[2.042, 6.632, -18.369], [1.292, 3.014, -18.352], [-0.228, 7.256, -18.335], [-3.989, 4.529, -18.315], [-5.46, 8.738, -18.31], [-6.218, 5.179, -18.259], [-0.127, 4.993, -17.854], [-1.651, 9.23, -17.759], [-7.606, 7.079, -17.756], [-0.904, 2.357, -17.419], [-2.415, 6.585, -17.392], [-3.889, 10.805, -17.372], [-3.738, 8.403, -16.838], [-2.294, 4.157, -16.815], [3.749, 6.294, -16.818], [2.391, 4.374, -16.796], [0.873, 8.58, -16.766], [-5.102, 6.547, -16.639], [1.114, 6.358, -16.246], [-6.455, 8.49, -16.142], [-4.934, 4.234, -16.105], [0.292, 3.771, -16.091], [-1.199, 7.95, -15.992], [-7.208, 5.869, -15.85], [-0.833, 5.617, -15.485], [0.548, 1.438, -15.438], [-1.605, 2.033, -15.293], [-4.729, 10.482, -15.307], [-2.533, 9.786, -15.351], [-2.976, 6.082, -15.238], [-3.173, 3.853, -14.584], [2.617, 6.118, -14.327], [-5.682, 8.824, -13.739], [-5.197, 5.964, -13.787], [-1.948, 7.704, -13.556], [-0.067, 3.507, -13.578], [-3.555, 11.898, -13.388], [-0.077, 4.925, -11.267], [-4.707, 4.802, -11.272], [2.244, 3.538, -11.317], [-2.314, 9.451, -11.249], [-4.379, 11.14, -10.981], [-2.372, 3.684, -10.992], [-6.718, 8.076, -9.088], [-2.278, 1.593, -9.102], [-2.299, 7.809, -8.977], [-4.627, 6.201, -8.992], [-0.005, 6.204, -8.86], [-8.911, 6.376, -8.854], [-4.536, 4.732, -6.749], [-2.273, 9.575, -6.775], [-4.485, 11.098, -6.72], [2.283, 3.285, -6.744], [-0.016, 4.685, -6.692], [-2.3, 3.234, -6.791], [-4.501, 6.213, -4.5], [-2.25, 7.905, -4.5], [-4.501, 12.537, -4.5], [-6.751, 7.905, -4.5], [0.0, 6.213, -4.5], [2.25, 7.905, -4.5], [-4.501, 4.744, -2.25], [-2.25, 9.598, -2.25], [-4.501, 11.068, -2.25], [2.25, 3.273, -2.25], [0.0, 4.744, -2.25], [-2.25, 3.273, -2.25], [-4.501, 6.213, 0.0], [-2.25, 7.905, 0.0], [-4.501, 12.537, 0.0], [-6.751, 7.905, 0.0], [0.0, 6.213, 0.0], [2.25, 7.905, 0.0], [-4.501, 4.744, 2.25], [-2.25, 9.598, 2.25], [-4.501, 11.068, 2.25], [2.25, 3.273, 2.25], [0.0, 4.744, 2.25], [-2.25, 3.273, 2.25], [-4.501, 6.213, 4.5], [-2.25, 7.905, 4.5], [-4.501, 12.537, 4.5], [-6.751, 7.905, 4.5], [0.0, 6.213, 4.5], [2.25, 7.905, 4.5], [-4.525, 4.68, 6.664], [-2.282, 9.563, 6.779], [-4.506, 11.072, 6.736], [2.219, 3.309, 6.738], [-0.014, 4.785, 6.781], [-2.233, 3.254, 6.784], [-4.627, 6.203, 8.836], [4.478, 6.303, 8.929], [-2.288, 7.765, 8.961], [0.066, 6.206, 9.102], [-6.781, 7.982, 9.002], [-2.261, 1.665, 9.096], [-2.302, 9.688, 10.935], [-4.632, 4.782, 11.046], [-4.507, 11.089, 11.128], [-2.262, 3.541, 11.292], [2.259, 3.313, 11.302], [0.038, 4.843, 11.403], [-5.26, 6.138, 13.457], [1.94, 8.027, 13.481], [-2.669, 6.669, 13.533], [-4.049, 11.887, 13.642], [-7.149, 8.193, 13.649], [0.082, 5.602, 14.081], [-1.523, 9.76, 14.213], [-2.533, 5.138, 15.276], [-4.035, 9.506, 15.32], [-0.976, 0.967, 15.365], [-3.758, 7.168, 15.781], [-2.342, 2.894, 15.799], [-5.281, 11.366, 15.851], [-6.094, 8.778, 15.948], [-4.601, 4.555, 16.028], [1.452, 6.645, 16.064], [1.628, 4.305, 16.464], [-5.848, 6.461, 16.548], [-0.636, 4.887, 16.571], [0.159, 8.503, 16.621], [-2.102, 9.13, 16.62], [-8.134, 6.996, 16.684], [-1.943, 6.823, 17.081], [-0.476, 2.638, 17.096], [-3.49, 11.075, 17.173], [-4.294, 8.395, 17.584], [-2.806, 4.174, 17.603], [3.19, 6.293, 17.632], [-7.04, 8.378, 18.096], [0.483, 6.246, 18.101], [-4.152, 6.035, 18.132], [-5.66, 10.213, 18.123], [-5.526, 4.164, 18.142], [1.864, 8.148, 18.194], [-0.854, 8.213, 18.779], [0.635, 4.01, 18.756], [-6.855, 6.117, 18.789], [-3.072, 9.767, 19.016], [-1.58, 5.564, 18.999], [-0.078, 1.359, 19.029], [-2.876, 7.413, 19.64], [-1.38, 3.216, 19.651], [-4.38, 11.64, 19.652], [-5.141, 8.065, 19.666], [-3.654, 3.853, 19.687], [2.356, 5.94, 19.688], [-5.055, 5.796, 20.228], [0.939, 7.901, 20.24], [2.431, 3.679, 20.217], [-1.288, 9.485, 20.621], [0.202, 5.273, 20.609], [-7.3, 7.384, 20.616], [-2.649, 11.307, 21.174], [-1.153, 7.09, 21.176], [0.342, 2.885, 21.174], [-4.015, 9.409, 21.187], [-2.512, 5.195, 21.194], [-1.017, 0.982, 21.191], [-2.357, 2.936, 21.841], [-5.356, 11.363, 21.819], [-3.852, 7.143, 21.822], [-4.581, 4.52, 22.073], [1.414, 6.631, 22.073], [-6.085, 8.734, 22.059], [0.109, 8.494, 22.708], [1.605, 4.279, 22.689], [-5.887, 6.381, 22.704], [-2.152, 9.114, 22.716], [-0.654, 4.904, 22.719], [-8.153, 7.007, 22.716], [-2.055, 6.846, 23.28], [-0.562, 2.636, 23.278], [-3.552, 11.06, 23.264], [-2.796, 4.216, 23.688], [3.204, 6.335, 23.654], [-4.284, 8.43, 23.654], [-4.15, 6.03, 24.236], [1.838, 8.154, 24.246], [-5.65, 10.259, 24.192], [-5.512, 4.136, 24.238], [0.475, 6.25, 24.236], [-7.018, 8.347, 24.216], [0.636, 3.979, 24.866], [-6.844, 6.079, 24.868], [-0.855, 8.212, 24.866], [-1.59, 5.574, 25.133], [-0.097, 1.366, 25.118], [-3.081, 9.795, 25.112]]}}, {"contact_face": "(110)", "contact_strains_percent": [2.7, 2.0], "area_angstrom2": 85.4, "formula": "Cd36Co56Se18Si53Te18", "electron_barrier_eV": -0.24, "hole_barrier_eV": 1.34, "interface_energy_J_per_m2": 1.94, "k_mesh": [4, 2, 1], "largest_force_eV_per_angstrom": 0.108, "relaxation_settled": true, "thickest_mixed_layer_angstrom": 0.0, "contact_atoms": 109, "contact_atoms_over_3.6_angstrom_from_the_semiconductors": 77, "structure_from_the_learned_potential": {"lattice_angstrom": [[4.501, 6.324, 0.0], [-9.002, 6.324, 0.0], [4.248, 1.154, 41.209]], "species": ["Co", "Co", "Co", "Si", "Si", "Si", "Si", "Si", "Si", "Si", "Si", "Si", "Co", "Co", "Co", "Si", "Si", "Si", "Co", "Co", "Co", "Co", "Co", "Co", "Si", "Co", "Si", "Se", "Cd", "Cd", "Se", "Cd", "Se", "Te", "Te", "Cd", "Te", "Cd", "Cd", "Se", "Cd", "Se", "Cd", "Se", "Cd", "Cd", "Te", "Cd", "Te", "Cd", "Te", "Se", "Cd", "Se", "Cd", "Se", "Cd", "Cd", "Te", "Cd", "Te", "Cd", "Te", "Se", "Cd", "Se", "Cd", "Se", "Cd", "Cd", "Te", "Cd", "Te", "Cd", "Te", "Se", "Cd", "Se", "Cd", "Se", "Cd", "Cd", "Cd", "Cd", "Te", "Te", "Te", "Se", "Cd", "Cd", "Se", "Se", "Cd", "Cd", "Te", "Te", "Cd", "Cd", "Te", "Co", "Si", "Si", "Si", "Co", "Co", "Co", "Co", "Co", "Co", "Si", "Si", "Si", "Co", "Co", "Co", "Si", "Si", "Si", "Si", "Si", "Si", "Si", "Si", "Si", "Co", "Co", "Co", "Co", "Co", "Co", "Co", "Co", "Co", "Si", "Si", "Si", "Co", "Co", "Co", "Si", "Si", "Si", "Si", "Si", "Si", "Co", "Co", "Co", "Si", "Si", "Si", "Co", "Co", "Co", "Co", "Co", "Co", "Si", "Si", "Si", "Co", "Co", "Co", "Si", "Si", "Si", "Si", "Si", "Si", "Co", "Co", "Co", "Si", "Si", "Si", "Co", "Co", "Co", "Co", "Co", "Co"], "cartesian_positions_angstrom": [[0.113, 0.39, -15.626], [-2.899, 8.851, -15.595], [-1.429, 4.584, -15.602], [2.349, 7.336, -15.589], [-3.648, 5.236, -15.556], [-5.128, 9.473, -15.503], [-1.507, 6.828, -15.078], [0.004, 2.694, -15.059], [-2.928, 11.101, -14.915], [-0.801, 9.498, -14.643], [-6.688, 7.417, -14.532], [0.816, 5.346, -14.534], [2.095, 3.463, -14.104], [0.626, 7.638, -14.093], [-5.294, 5.699, -14.025], [3.457, 5.371, -14.0], [-2.464, 3.206, -13.96], [-3.96, 7.57, -13.911], [-1.156, 1.316, -13.59], [-4.135, 9.802, -13.431], [-2.707, 5.476, -13.427], [-1.83, 8.029, -13.328], [-0.426, 3.965, -13.24], [-8.042, 6.106, -13.233], [0.816, 2.003, -12.808], [-4.33, 3.532, -12.774], [-0.641, 6.25, -12.673], [-4.419, 5.528, -11.83], [1.597, 7.853, -11.642], [-6.163, 9.777, -11.563], [-3.743, 11.125, -11.286], [-1.746, 9.32, -11.126], [0.253, 4.875, -10.999], [-6.756, 8.127, -9.254], [-2.27, 1.482, -8.969], [-4.43, 12.583, -9.072], [-2.242, 7.846, -8.84], [-4.609, 6.379, -8.997], [-0.045, 6.164, -8.622], [-4.539, 4.787, -6.836], [-2.278, 9.648, -6.68], [-4.48, 11.132, -6.802], [2.352, 3.212, -6.789], [0.009, 4.56, -6.588], [-2.332, 3.276, -6.741], [-4.501, 6.213, -4.5], [-2.25, 7.905, -4.5], [-4.501, 12.537, -4.5], [-6.751, 7.905, -4.5], [0.0, 6.213, -4.5], [2.25, 7.905, -4.5], [-4.501, 4.744, -2.25], [-2.25, 9.598, -2.25], [-4.501, 11.068, -2.25], [2.25, 3.273, -2.25], [0.0, 4.744, -2.25], [-2.25, 3.273, -2.25], [-4.501, 6.213, 0.0], [-2.25, 7.905, 0.0], [-4.501, 12.537, 0.0], [-6.751, 7.905, 0.0], [0.0, 6.213, 0.0], [2.25, 7.905, 0.0], [-4.501, 4.744, 2.25], [-2.25, 9.598, 2.25], [-4.501, 11.068, 2.25], [2.25, 3.273, 2.25], [0.0, 4.744, 2.25], [-2.25, 3.273, 2.25], [-4.501, 6.213, 4.5], [-2.25, 7.905, 4.5], [-4.501, 12.537, 4.5], [-6.751, 7.905, 4.5], [0.0, 6.213, 4.5], [2.25, 7.905, 4.5], [-4.518, 4.689, 6.708], [-2.273, 9.551, 6.768], [-4.482, 11.067, 6.761], [2.242, 3.295, 6.712], [-0.014, 4.763, 6.77], [-2.233, 3.254, 6.745], [-4.569, 6.268, 8.831], [-0.036, 6.292, 8.966], [-4.381, 12.558, 8.967], [2.31, 7.834, 8.976], [-2.325, 7.894, 9.082], [-6.734, 8.033, 9.043], [-4.587, 4.415, 10.823], [-2.151, 3.288, 11.109], [2.302, 3.637, 11.123], [-0.039, 4.912, 11.294], [-4.384, 11.229, 11.34], [-2.456, 9.413, 11.441], [-4.508, 4.795, 13.298], [-6.774, 8.115, 13.319], [-1.689, 1.876, 13.604], [-0.321, 5.641, 13.868], [-4.116, 12.142, 13.895], [-2.232, 7.9, 13.946], [0.447, 2.583, 14.956], [1.778, 4.425, 15.112], [0.228, 8.668, 15.136], [-5.723, 6.43, 15.208], [1.564, 6.774, 15.557], [-6.007, 8.752, 15.672], [-4.462, 4.559, 15.728], [-2.148, 2.966, 15.89], [-3.71, 7.182, 15.903], [-5.286, 11.387, 15.983], [-3.964, 9.556, 16.343], [-2.395, 5.306, 16.364], [-0.841, 1.082, 16.419], [-1.703, 8.909, 16.415], [-0.152, 4.805, 16.469], [-7.612, 6.762, 16.493], [-0.234, 7.016, 16.981], [-6.333, 4.827, 16.986], [1.216, 2.747, 17.051], [1.985, 5.444, 17.434], [-5.467, 7.528, 17.473], [-3.918, 3.313, 17.469], [-1.257, 3.398, 17.967], [-2.751, 7.574, 17.971], [-4.272, 11.778, 17.995], [1.915, 7.799, 18.024], [-4.094, 5.699, 18.028], [-5.638, 9.872, 18.034], [-1.413, 5.63, 18.654], [-2.927, 9.811, 18.64], [0.079, 1.394, 18.662], [0.796, 4.044, 18.877], [-0.678, 8.263, 18.854], [-6.694, 6.124, 18.882], [0.61, 6.411, 19.502], [-5.394, 4.289, 19.498], [-6.902, 8.498, 19.521], [2.843, 5.768, 19.546], [-3.144, 3.671, 19.564], [-4.652, 7.871, 19.56], [-1.712, 1.717, 20.102], [-3.209, 5.937, 20.101], [-4.718, 10.138, 20.093], [-0.989, 4.346, 20.477], [-2.485, 8.554, 20.476], [-8.486, 6.433, 20.477], [0.391, 2.534, 21.048], [-1.104, 6.76, 21.042], [-2.603, 10.952, 21.042], [1.732, 4.42, 21.059], [0.236, 8.643, 21.064], [-5.766, 6.521, 21.065], [-4.421, 4.566, 21.712], [-5.926, 8.773, 21.709], [1.574, 6.674, 21.7], [-2.191, 2.979, 21.927], [-3.688, 7.187, 21.929], [-5.193, 11.399, 21.918], [-2.392, 5.35, 22.58], [-3.887, 9.552, 22.57], [-0.891, 1.118, 22.563], [-0.162, 4.722, 22.578], [-1.652, 8.925, 22.585], [-7.656, 6.812, 22.578], [-0.224, 6.989, 23.153], [-6.212, 4.86, 23.155], [1.276, 2.755, 23.15], [-3.997, 3.299, 23.546], [-5.487, 7.486, 23.532], [1.992, 5.384, 23.524], [1.884, 7.799, 24.065], [-4.09, 5.697, 24.106], [-5.615, 9.912, 24.065], [-1.27, 3.372, 24.112], [-2.76, 7.592, 24.154], [-4.261, 11.791, 24.123], [-2.911, 9.835, 24.747], [0.077, 1.376, 24.74], [-1.423, 5.65, 24.763], [-0.678, 8.25, 24.981], [-6.689, 6.118, 24.961], [0.785, 4.014, 24.961]]}, "structure_relaxed_in_r2scan": {"lattice_angstrom": [[4.501, 6.324, 0.0], [-9.002, 6.324, 0.0], [4.245, 1.15, 41.201]], "species": ["Co", "Co", "Co", "Si", "Si", "Si", "Si", "Si", "Si", "Si", "Si", "Si", "Co", "Co", "Co", "Si", "Si", "Si", "Co", "Co", "Co", "Co", "Co", "Co", "Si", "Co", "Si", "Se", "Cd", "Cd", "Se", "Cd", "Se", "Te", "Te", "Cd", "Te", "Cd", "Cd", "Se", "Cd", "Se", "Cd", "Se", "Cd", "Cd", "Te", "Cd", "Te", "Cd", "Te", "Se", "Cd", "Se", "Cd", "Se", "Cd", "Cd", "Te", "Cd", "Te", "Cd", "Te", "Se", "Cd", "Se", "Cd", "Se", "Cd", "Cd", "Te", "Cd", "Te", "Cd", "Te", "Se", "Cd", "Se", "Cd", "Se", "Cd", "Cd", "Cd", "Cd", "Te", "Te", "Te", "Se", "Cd", "Cd", "Se", "Se", "Cd", "Cd", "Te", "Te", "Cd", "Cd", "Te", "Co", "Si", "Si", "Si", "Co", "Co", "Co", "Co", "Co", "Co", "Si", "Si", "Si", "Co", "Co", "Co", "Si", "Si", "Si", "Si", "Si", "Si", "Si", "Si", "Si", "Co", "Co", "Co", "Co", "Co", "Co", "Co", "Co", "Co", "Si", "Si", "Si", "Co", "Co", "Co", "Si", "Si", "Si", "Si", "Si", "Si", "Co", "Co", "Co", "Si", "Si", "Si", "Co", "Co", "Co", "Co", "Co", "Co", "Si", "Si", "Si", "Co", "Co", "Co", "Si", "Si", "Si", "Si", "Si", "Si", "Co", "Co", "Co", "Si", "Si", "Si", "Co", "Co", "Co", "Co", "Co", "Co"], "cartesian_positions_angstrom": [[0.12, 0.398, -15.614], [-2.888, 8.866, -15.584], [-1.42, 4.597, -15.574], [2.348, 7.335, -15.589], [-3.647, 5.237, -15.563], [-5.133, 9.469, -15.502], [-1.5, 6.841, -15.098], [0.003, 2.686, -15.057], [-2.922, 11.115, -14.925], [-0.795, 9.496, -14.654], [-6.697, 7.419, -14.545], [0.81, 5.353, -14.536], [2.078, 3.46, -14.094], [0.603, 7.644, -14.098], [-5.263, 5.728, -14.006], [3.462, 5.372, -14.019], [-2.457, 3.195, -13.994], [-3.953, 7.587, -13.928], [-1.158, 1.313, -13.588], [-4.118, 9.803, -13.428], [-2.728, 5.459, -13.424], [-1.829, 8.025, -13.338], [-0.43, 3.994, -13.237], [-8.039, 6.094, -13.238], [0.793, 1.998, -12.807], [-4.328, 3.512, -12.778], [-0.661, 6.246, -12.683], [-4.432, 5.49, -11.794], [1.647, 7.818, -11.663], [-6.138, 9.774, -11.596], [-3.713, 11.136, -11.283], [-1.737, 9.298, -11.126], [0.287, 4.903, -10.99], [-6.777, 8.128, -9.246], [-2.282, 1.479, -8.943], [-4.444, 12.567, -9.083], [-2.267, 7.837, -8.813], [-4.63, 6.355, -9.048], [-0.062, 6.15, -8.629], [-4.543, 4.8, -6.819], [-2.279, 9.661, -6.699], [-4.49, 11.128, -6.776], [2.342, 3.214, -6.813], [0.003, 4.561, -6.561], [-2.34, 3.286, -6.764], [-4.501, 6.213, -4.5], [-2.25, 7.905, -4.5], [-4.501, 12.537, -4.5], [-6.751, 7.905, -4.5], [0.0, 6.213, -4.5], [2.25, 7.905, -4.5], [-4.501, 4.744, -2.25], [-2.25, 9.598, -2.25], [-4.501, 11.068, -2.25], [2.25, 3.273, -2.25], [0.0, 4.744, -2.25], [-2.25, 3.273, -2.25], [-4.501, 6.213, 0.0], [-2.25, 7.905, 0.0], [-4.501, 12.537, 0.0], [-6.751, 7.905, 0.0], [0.0, 6.213, 0.0], [2.25, 7.905, 0.0], [-4.501, 4.744, 2.25], [-2.25, 9.598, 2.25], [-4.501, 11.068, 2.25], [2.25, 3.273, 2.25], [0.0, 4.744, 2.25], [-2.25, 3.273, 2.25], [-4.501, 6.213, 4.5], [-2.25, 7.905, 4.5], [-4.501, 12.537, 4.5], [-6.751, 7.905, 4.5], [0.0, 6.213, 4.5], [2.25, 7.905, 4.5], [-4.515, 4.704, 6.698], [-2.266, 9.558, 6.79], [-4.477, 11.071, 6.742], [2.248, 3.301, 6.735], [-0.009, 4.769, 6.752], [-2.234, 3.27, 6.759], [-4.57, 6.28, 8.844], [-0.019, 6.291, 8.968], [-4.376, 12.545, 8.979], [2.323, 7.845, 8.959], [-2.311, 7.902, 9.084], [-6.736, 8.046, 9.049], [-4.557, 4.446, 10.815], [-2.14, 3.277, 11.144], [2.306, 3.665, 11.171], [-0.027, 4.932, 11.269], [-4.374, 11.239, 11.328], [-2.418, 9.453, 11.464], [-4.46, 4.883, 13.305], [-6.722, 8.084, 13.288], [-1.657, 1.886, 13.579], [-0.347, 5.595, 13.912], [-4.082, 12.164, 13.934], [-2.198, 7.904, 13.948], [0.514, 2.559, 14.918], [1.765, 4.425, 15.128], [0.232, 8.653, 15.17], [-5.72, 6.399, 15.23], [1.543, 6.759, 15.556], [-6.005, 8.723, 15.645], [-4.464, 4.541, 15.731], [-2.158, 2.943, 15.87], [-3.708, 7.18, 15.901], [-5.292, 11.362, 15.975], [-3.97, 9.537, 16.383], [-2.406, 5.284, 16.37], [-0.87, 1.055, 16.447], [-1.702, 8.9, 16.414], [-0.149, 4.811, 16.477], [-7.615, 6.761, 16.48], [-0.236, 7.012, 17.004], [-6.326, 4.815, 17.009], [1.216, 2.74, 17.06], [1.977, 5.444, 17.444], [-5.481, 7.512, 17.481], [-3.917, 3.303, 17.482], [-1.257, 3.38, 17.962], [-2.75, 7.559, 17.981], [-4.27, 11.768, 17.996], [1.895, 7.786, 18.019], [-4.112, 5.688, 18.018], [-5.661, 9.856, 18.014], [-1.418, 5.622, 18.639], [-2.936, 9.807, 18.626], [0.076, 1.39, 18.642], [0.785, 4.052, 18.874], [-0.695, 8.275, 18.865], [-6.711, 6.132, 18.888], [0.606, 6.409, 19.516], [-5.405, 4.289, 19.514], [-6.908, 8.493, 19.53], [2.864, 5.754, 19.534], [-3.132, 3.672, 19.555], [-4.632, 7.867, 19.546], [-1.717, 1.709, 20.096], [-3.214, 5.932, 20.099], [-4.726, 10.131, 20.092], [-0.987, 4.342, 20.48], [-2.488, 8.556, 20.484], [-8.491, 6.434, 20.482], [0.369, 2.521, 21.039], [-1.126, 6.741, 21.036], [-2.626, 10.936, 21.043], [1.73, 4.415, 21.052], [0.233, 8.636, 21.063], [-5.769, 6.515, 21.06], [-4.428, 4.572, 21.7], [-5.93, 8.777, 21.693], [1.568, 6.679, 21.686], [-2.202, 2.986, 21.93], [-3.697, 7.195, 21.935], [-5.201, 11.406, 21.925], [-2.398, 5.343, 22.579], [-3.89, 9.547, 22.571], [-0.894, 1.114, 22.559], [-0.148, 4.727, 22.583], [-1.631, 8.924, 22.592], [-7.636, 6.812, 22.579], [-0.225, 6.991, 23.145], [-6.217, 4.863, 23.151], [1.277, 2.756, 23.136], [-4.001, 3.295, 23.543], [-5.49, 7.481, 23.528], [1.997, 5.382, 23.523], [1.863, 7.785, 24.063], [-4.098, 5.686, 24.113], [-5.625, 9.904, 24.067], [-1.275, 3.367, 24.094], [-2.77, 7.595, 24.135], [-4.264, 11.796, 24.11], [-2.909, 9.848, 24.744], [0.076, 1.391, 24.726], [-1.417, 5.652, 24.762], [-0.702, 8.246, 24.992], [-6.702, 6.12, 24.971], [0.776, 4.01, 24.956]]}}], "notes_on_the_results": {"notes": ["at electron barriers under 0.14 eV the Fermi level is inside r²SCAN's own conduction band, whose electrons may hold the barrier up", "the search could add or remove atoms at the chemical potentials given, as if from a reservoir, and the interface energy includes what that gained; had the two crystals been their only source, with pure elements left over or the alloy's proportions shifted, the same cells would give 1.97 J/m², or less if those elements reacted in turn"]}, "run_times": ["structure search with the learned potential PET-MAD, 3 runs (108 to 191 atoms): 1,022 to 1,801 s each on 16 vCPUs (AMD EPYC, Intel Xeon).", "r²SCAN relaxation in our DFT code, 3 runs (108 to 191 atoms): 144 to 385 s each on 16 vCPUs (AMD EPYC).", "r²SCAN single point in our DFT code (108 atoms): 758 s on 16 vCPUs (AMD EPYC).", "r²SCAN single point in our DFT code (191 atoms): 143 s on 60 vCPUs (Intel Xeon).", "r²SCAN single point in our DFT code (181 atoms): 363 s on 16 vCPUs (AMD EPYC)."]}